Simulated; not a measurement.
{"material": "Ir(111) on Ti-ended Ti₂SnC(0001) (211 MAX structure)", "family": "metal films on ceramics with which they would react", "design": {"metal": "Ir(111)", "substrate": "Ti2SnC(0001):Ti"}, "interface": "Ir(111) on Ti-ended Ti₂SnC(0001) (211 MAX structure)", "metal_structure": "fcc", "model": "A clean film on a clean face, at 0 K. It is strained to a common cell with at least six of its atoms to a layer, and never to a smaller one or a multiple of that, even where the two lattices match, so it usually meets the face at many different sites. The work of adhesion is the work to part them, or twice the metal's surface energy if that is less. The contact angle follows from it by the Young–Dupré equation.", "method": "r²SCAN+rVV10 with PAW at 450 eV, in the DFT code. The learned potential PET-MAD searched for the face's reconstruction and the film's placing, and DFT relaxed the lowest that it found, with the ceramic's lower half held and the film's outer layers rigid. There is no dipole correction. Each material's crystal and surface energy, and an insulator's band edges, were calculated once beforehand, and aren't among this design's timed runs.", "check_against_measurements": {"summary": "This method failed its check. On 45 pairs that would react, changes in the work of adhesion were 1.3 J/m² from those of liquid drops, mostly read at second hand, where 0.45 was allowed and predicting none gives 0.94. Under half of the large changes had the right sign. The drops' works were divided by 0.78, for temperature. A real drop lies on the products of its reaction, while this film lies on the unreacted crystal. The angle was not scored, and the height and any barrier are unchecked.", "properties": {}}, "warnings": ["This face's ending names its highest atoms, or an ionic crystal's highest cation, which needn't make up its whole outer plane."], "caution": "Some of these results are doubtful; see the notes after them.", "work_of_adhesion_J_per_m2": 5.81, "work_to_part_J_per_m2": 6.21, "work_to_part_before_sides_relax_J_per_m2": 6.51, "work_to_part_by_PET_MAD_J_per_m2": 5.55, "given_back_as_sides_relax_J_per_m2": {"film": 0.17, "ceramic": 0.14}, "contact_angle_degrees": 0, "metal_surface_energy_J_per_m2": 2.91, "ceramic_surface_energy_mean_of_both_faces_J_per_m2": 2.21, "first_layer_above_highest_ceramic_atom_angstrom": 2.19, "first_layer_to_nearest_ceramic_atom": {"Ir–Ti": {"least_angstrom": 2.41, "mean_angstrom": 2.54, "film_atoms": 9, "film_atoms_near_the_least": 9, "near_means_within_angstrom": 0.35}, "Ir–C": {"least_angstrom": 3.4, "mean_angstrom": 3.56, "film_atoms": 9, "film_atoms_near_the_least": 9, "near_means_within_angstrom": 0.35}, "Ir–Sn": {"least_angstrom": 6.88, "mean_angstrom": 6.91, "film_atoms": 9, "film_atoms_near_the_least": 9, "near_means_within_angstrom": 0.35}}, "in_the_top_angstrom_of_a_cell_of_the_bare_face": "1 Ti", "area_angstrom2": 60.4, "film_principal_strains": [0.0266, 0.0266], "angle_as_laid_between_film_shortest_in_plane_bond_and_face_shortest_repeat_degrees": 19.1, "k_mesh": [4, 4, 1], "crystals": ["Ti₂SnC is indexed in P63/mmc, with a = 3.156 Å, c = 13.692 Å, as DFT relaxed it. It started from the Materials Project's entry mp-3871, which PET-MAD relaxed first."], "structure_relaxed_by_PET_MAD": {"cell_angstrom": [[-1.578, 8.2, 0.0], [-6.312, -5.467, 0.0], [0.0, 0.0, 31.483]], "elements": ["Ti", "Ti", "Ti", "Ti", "Ti", "Ti", "Ti", "C", "C", "C", "C", "C", "C", "C", "Ti", "Ti", "Ti", "Ti", "Ti", "Ti", "Ti", "Sn", "Sn", "Sn", "Sn", "Sn", "Sn", "Sn", "Ti", "Ti", "Ti", "Ti", "Ti", "Ti", "Ti", "C", "C", "C", "C", "C", "C", "C", "Ti", "Ti", "Ti", "Ti", "Ti", "Ti", "Ti", "Sn", "Sn", "Sn", "Sn", "Sn", "Sn", "Sn", "Ir", "Ir", "Ir", "Ir", "Ir", "Ir", "Ir", "Ir", "Ir", "Ir", "Ir", "Ir", "Ir", "Ir", "Ir", "Ir", "Ir", "Ir", "Ir", "Ir", "Ir", "Ir", "Ir", "Ir", "Ir", "Ir", "Ir", "Ir", "Ir", "Ir", "Ir", "Ir", "Ir", "Ir", "Ir", "Ir"], "positions_angstrom": [[-6.3, -1.792, 17.184], [-4.725, 0.804, 17.164], [-3.242, 3.712, 17.163], [-6.299, 3.652, 17.185], [-3.126, -1.82, 17.182], [-1.457, 0.98, 17.157], [-1.557, 6.394, 17.194], [-6.299, 0.004, 15.957], [-4.738, 2.703, 16.01], [-3.142, 5.478, 15.964], [-4.718, -2.72, 15.991], [-3.097, 0.012, 16.015], [-1.586, 2.778, 16.013], [-7.868, 2.746, 15.963], [-4.7, -0.909, 14.894], [-3.142, 1.831, 14.921], [-1.57, 4.569, 14.899], [-4.735, 4.554, 14.893], [-1.555, -0.898, 14.9], [-6.296, -3.612, 14.895], [-6.297, 1.826, 14.898], [-6.302, -1.82, 12.554], [-4.72, 0.91, 12.556], [-3.15, 3.639, 12.557], [-6.306, 3.644, 12.554], [-3.144, -1.826, 12.554], [-1.57, 0.915, 12.558], [-1.569, 6.377, 12.55], [-4.734, -0.911, 10.214], [-3.156, 1.822, 10.214], [-1.578, 4.556, 10.214], [-4.734, 4.556, 10.214], [-1.578, -0.911, 10.214], [-6.312, -3.644, 10.214], [-6.312, 1.822, 10.214], [-6.312, -0.0, 9.098], [-4.734, 2.733, 9.098], [-3.156, 5.467, 9.098], [-4.734, -2.733, 9.098], [-3.156, -0.0, 9.098], [-1.578, 2.733, 9.098], [-0.0, 0.0, 9.098], [-6.312, -1.822, 7.999], [-4.734, 0.911, 7.999], [-3.156, 3.644, 7.999], [-6.312, 3.644, 7.999], [-3.156, -1.822, 7.999], [-1.578, 0.911, 7.999], [-1.578, 6.378, 7.999], [-4.729, -0.914, 5.5], [-3.151, 1.819, 5.5], [-1.573, 4.552, 5.5], [-4.729, 4.552, 5.5], [-1.573, -0.914, 5.5], [-6.307, -3.648, 5.5], [-6.307, 1.819, 5.5], [-6.228, -3.086, 19.336], [-2.136, 0.611, 19.469], [-7.344, 2.474, 19.332], [-4.232, -1.14, 19.334], [-3.089, 6.085, 19.333], [-6.748, -0.222, 19.329], [-5.137, 4.36, 19.321], [-2.477, 3.336, 19.458], [-4.653, 1.677, 19.451], [-7.24, -1.766, 21.616], [-3.09, 1.876, 21.651], [-6.8, -4.547, 21.619], [-5.213, 0.096, 21.619], [-2.592, -0.914, 21.617], [-7.827, 0.955, 21.615], [-4.671, -2.686, 21.6], [-3.575, 4.598, 21.616], [-5.756, 2.824, 21.615], [-2.04, 4.91, 23.769], [-4.144, 3.088, 23.769], [-1.514, 2.177, 23.769], [-6.248, 1.266, 23.769], [-3.618, 0.354, 23.769], [-0.988, -0.557, 23.769], [-5.722, -1.468, 23.769], [-3.092, -2.379, 23.769], [-5.196, -4.201, 23.769], [-6.248, -2.986, 25.983], [-2.04, 0.658, 25.983], [-7.3, 2.48, 25.983], [-4.144, -1.164, 25.983], [-3.092, 6.125, 25.983], [-6.774, -0.253, 25.983], [-5.196, 4.302, 25.983], [-2.566, 3.391, 25.983], [-4.67, 1.569, 25.983]]}, "structure_relaxed_by_DFT": {"cell_angstrom": [[-1.578, 8.2, 0.0], [-6.312, -5.467, 0.0], [0.0, 0.0, 31.483]], "elements": ["Ti", "Ti", "Ti", "Ti", "Ti", "Ti", "Ti", "C", "C", "C", "C", "C", "C", "C", "Ti", "Ti", "Ti", "Ti", "Ti", "Ti", "Ti", "Sn", "Sn", "Sn", "Sn", "Sn", "Sn", "Sn", "Ti", "Ti", "Ti", "Ti", "Ti", "Ti", "Ti", "C", "C", "C", "C", "C", "C", "C", "Ti", "Ti", "Ti", "Ti", "Ti", "Ti", "Ti", "Sn", "Sn", "Sn", "Sn", "Sn", "Sn", "Sn", "Ir", "Ir", "Ir", "Ir", "Ir", "Ir", "Ir", "Ir", "Ir", "Ir", "Ir", "Ir", "Ir", "Ir", "Ir", "Ir", "Ir", "Ir", "Ir", "Ir", "Ir", "Ir", "Ir", "Ir", "Ir", "Ir", "Ir", "Ir", "Ir", "Ir", "Ir", "Ir", "Ir", "Ir", "Ir", "Ir"], "positions_angstrom": [[-6.309, -1.803, 17.139], [-4.727, 0.799, 17.122], [-3.255, 3.704, 17.12], [-6.303, 3.651, 17.137], [-3.136, -1.821, 17.134], [-1.463, 0.978, 17.114], [-1.566, 6.387, 17.13], [-6.311, -0.001, 15.922], [-4.744, 2.702, 15.963], [-3.149, 5.479, 15.926], [-4.725, -2.724, 15.957], [-3.107, 0.009, 15.968], [-1.593, 2.771, 15.965], [-7.869, 2.74, 15.924], [-4.715, -0.916, 14.848], [-3.148, 1.827, 14.875], [-1.576, 4.562, 14.854], [-4.74, 4.557, 14.846], [-1.564, -0.902, 14.854], [-6.297, -3.622, 14.848], [-6.302, 1.823, 14.853], [-6.308, -1.812, 12.532], [-4.725, 0.914, 12.537], [-3.158, 3.644, 12.537], [-6.314, 3.649, 12.532], [-3.149, -1.82, 12.532], [-1.576, 0.923, 12.538], [-1.575, 6.383, 12.529], [-4.734, -0.911, 10.214], [-3.156, 1.822, 10.214], [-1.578, 4.556, 10.214], [-4.734, 4.556, 10.214], [-1.578, -0.911, 10.214], [-6.312, -3.644, 10.214], [-6.312, 1.822, 10.214], [-6.312, 0.0, 9.098], [-4.734, 2.733, 9.098], [-3.156, 5.467, 9.098], [-4.734, -2.733, 9.098], [-3.156, 0.0, 9.098], [-1.578, 2.733, 9.098], [-0.0, 0.0, 9.098], [-6.312, -1.822, 7.999], [-4.734, 0.911, 7.999], [-3.156, 3.644, 7.999], [-6.312, 3.644, 7.999], [-3.156, -1.822, 7.999], [-1.578, 0.911, 7.999], [-1.578, 6.378, 7.999], [-4.729, -0.914, 5.5], [-3.151, 1.819, 5.5], [-1.573, 4.552, 5.5], [-4.729, 4.552, 5.5], [-1.573, -0.914, 5.5], [-6.307, -3.648, 5.5], [-6.307, 1.819, 5.5], [-6.213, -3.077, 19.309], [-2.152, 0.614, 19.395], [-7.358, 2.474, 19.289], [-4.238, -1.172, 19.306], [-3.093, 6.077, 19.29], [-6.752, -0.221, 19.288], [-5.163, 4.363, 19.3], [-2.474, 3.318, 19.377], [-4.657, 1.678, 19.376], [-7.258, -1.759, 21.555], [-3.097, 1.872, 21.576], [-6.816, -4.544, 21.547], [-5.212, 0.094, 21.546], [-2.584, -0.915, 21.552], [-7.834, 0.955, 21.556], [-4.676, -2.689, 21.54], [-3.576, 4.583, 21.543], [-5.767, 2.806, 21.55], [-2.045, 4.905, 23.691], [-4.149, 3.083, 23.691], [-1.519, 2.172, 23.691], [-6.253, 1.261, 23.691], [-3.623, 0.35, 23.691], [-0.993, -0.561, 23.691], [-5.727, -1.472, 23.691], [-3.097, -2.383, 23.691], [-5.201, -4.206, 23.691], [-6.253, -2.991, 25.904], [-2.045, 0.654, 25.904], [-7.305, 2.476, 25.904], [-4.149, -1.169, 25.904], [-3.097, 6.12, 25.904], [-6.779, -0.258, 25.904], [-5.201, 4.298, 25.904], [-2.571, 3.387, 25.904], [-4.675, 1.565, 25.904]]}, "work_of_adhesion_is_capped": "The calculated work to part is larger than the metal's own work of cohesion, so the work of adhesion is the latter. The work to part is the interface's, and a margin of under about 0.1 J/m² doesn't settle which would break first.", "notes_on_the_results": {"known_limit": "The work to part is the strained film's, while the metal's surface energy is the unstrained one. The contact angle, the cap on the work of adhesion and any interface energy therefore mix the two, and may be biased where the strain changes the film's area by over 5%, as it does in this cell. The size of that bias wasn't calculated. ", "warnings": ["The ceramic itself would cleave for less than the work of adhesion, at 4.43 J/m².", "By PET-MAD's energies of known phases, these two would react, by 0.33 eV an atom. This is their contact before any new phase has grown."]}, "run_times": ["search of a film's placings with PET-MAD (92 atoms): 57 s on 16 vCPUs (AMD EPYC).", "r²SCAN+rVV10 relaxation of a slab, 5 runs (36 to 92 atoms): 40 to 257 s each on 16 vCPUs (AMD EPYC, Intel Xeon)."]}